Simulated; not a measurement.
{"formula": "VRhAs", "space_group": "Pnma", "property": "infrared spectrum", "method": {"name": "PBEsol+U (U = 2.4 eV on V), from the harmonic vibrations at Γ and the Born charges", "program": "dft", "known_error": "In our tests of r²SCAN on 200 measured infrared and Raman lines of 41 crystals, half of the frequencies were within 1.6% and nine in ten within 7%, soft ones worst, but no intensity was compared with a measurement; none of those tests was on a magnet or was in PBEsol+U."}, "notes": ["By symmetry, the optical modes are 6Ag + 3B1g + 6B2g + 3B3g, seen in Raman spectra alone; 5B1u + 2B2u + 5B3u, seen in infrared spectra alone; and 3Au, seen in neither.", "Only a few kinds of bond are examined in naming a mode's motion, so it may also stretch others.", "The lines are at their harmonic, transverse frequencies. Stability away from Γ wasn't calculated. Intensities are areas, averaged over directions and for a mole of the formula as it's written. A relative one has the largest as 100, and is null where symmetry forbids the line. Brackets give the direction of the field that is absorbed. Only the main shares of the kinetic energy are given.", "The remaining notes are on the crystal's structure and ground state.", "r²SCAN can choose the wrong magnetic order, or give one to a crystal that really has none."], "caution": "Some of these results are doubtful; see the notes after them.", "values": {"infrared_active_lines": 12, "strongest_line_cm-1": null}, "structure": {"cell": {"a": 6.254, "b": 3.879, "c": 7.267}, "sites": [["V", "4c", 0.0299, 0.25, 0.1787], ["Rh", "4c", 0.1461, 0.25, 0.5633], ["As", "4c", 0.2538, 0.25, 0.8781]], "relaxed_in": "r²SCAN", "starting_structure": "a calculated one from the Materials Project"}, "ground_state": {"method": "r²SCAN", "program": "dft", "energy_above_hull_meV_per_atom": 0, "magnetic_order": "antiferromagnetic"}, "notes_on_the_results": {"notes": ["In r²SCAN the gap is under 0.3 eV, so the crystal was relaxed again in PBEsol+U, with a U of 2.4 eV on V. These results are for that crystal, and the structure that is given is the one from which it began. The new cell is 0.6% larger, and its gap on the k-mesh is 0.09 eV. In PBEsol+U the gap is only 0.09 eV, under our limit of 0.1 eV, below which the response to a field may not be converged. The response to a field didn't converge with the k-points. The DFT code puts the error of ε∞ at 3.5. So the spectrum's numbers are only as calculated, and none but the number of lines counts as a value.", "The second strongest line, at 193 cm⁻¹, is 91% as strong as the strongest, so a small error could make them change places.", "The Born charges, as means over directions and each element's atoms, are −0.49 for V, −4.69 for Rh and 5.18 for As. A line's dipole needn't follow from the mean Born charges, since their principal values run from −1.27 to −0.01 for V, from −6.03 to −3.76 for Rh and from 4.09 to 7.17 for As.", "The remaining notes are on the crystal's structure and ground state.", "Calculated moments can open a gap as narrow as this crystal's in one that is really a metal, as r²SCAN's do in TaSe₂, though a real gap may also be wider."]}, "run_times": {"this_property": ["r²SCAN+U single point, 12 runs (12 atoms, spin-polarised): from 15 s (45 k-points, light settings) to 31 s (54 k-points) on 4 vCPUs (AMD EPYC), summing to 4.4 min.", "r²SCAN+U single point (12 atoms, 500 k-points, spin-polarised): 41 s on 16 vCPUs (AMD EPYC).", "r²SCAN+U search for the lowest filling of the orbitals, 2 runs (12 atoms, 16 k-points, spin-polarised, light settings): 20 to 23 s each on 4 vCPUs (AMD EPYC).", "r²SCAN+U relaxation, 2 runs (12 atoms, spin-polarised): 25 s (224 k-points, 2 steps) and 28 s (108 k-points, 7 steps) on 16 vCPUs (Intel Xeon).", "PBEsol+U single point, 13 runs (12 atoms, spin-polarised): from 10 s (45 k-points, light settings) to 45 s (256 k-points) on 4 vCPUs (AMD EPYC), summing to 4.0 min.", "PBEsol+U single point (12 atoms, 540 k-points, spin-polarised): 23 s on 16 vCPUs (AMD EPYC).", "PBEsol+U search for the lowest filling of the orbitals, 2 runs (12 atoms, 16 k-points, spin-polarised, light settings): 13 s each on 4 vCPUs (AMD EPYC).", "PBEsol+U relaxation (12 atoms, 108 k-points, spin-polarised, 6 steps): 20 s on 16 vCPUs (AMD EPYC).", "PBEsol+U single point with band energies, 3 runs (12 atoms, 540 k-points, spin-polarised): from 19 s (bands at 7 k-points) to 48 s (bands at 239 k-points) on 16 vCPUs (AMD EPYC), summing to 99 s.", "PBEsol+U DFPT Γ-point phonons, permittivity and Born charges with their ground state (12 atoms, 224 k-points, 2,880-point k-mesh for the field's response in a reduced basis, spin-polarised): 10 min on 32 vCPUs (AMD EPYC).", "PBEsol+U DFPT permittivity and Born charges with their ground state (12 atoms, 840 k-points, spin-polarised): 41 min on 32 vCPUs (AMD EPYC).", "Together these used 29 vCPU-hours."]}}